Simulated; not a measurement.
{"formula": "Ag3SbI2Cl6", "space_group": "C2/m", "property": "Mössbauer parameters", "of": {"nucleus": "121Sb"}, "method": {"name": "r²SCAN+rVV10", "program": "dft", "known_error": "In our tests its isomer shifts missed 16 measured ones by 0.5 mm/s on average, and its quadrupole couplings missed 83 measured ones of various elements, three of them Sb's, by 10% in the median."}, "notes": ["The parameters are for atoms at rest. Velocities are for the γ ray of 37.13 keV. The coupling is eQVzz, for the ground level's tabulated quadrupole moment Q of −543 mb (Stone, IAEA, INDC(NDS)-0833, 2021).", "The isomer shift is against InSb, from the density at the nucleus by a straight line that is fitted to the measured shifts of 16 sites. In our tests that line put InSb itself at +0.47 mm/s, and not at zero. How well it ranks similar crystals hasn't been tested.", "Spin–orbit coupling is left out, which can move the gradients at and beside Sb and I. In our tests it moved some heavy elements' by next to nothing, and Bi's in Bi₂Se₃ by over half.", "The remaining notes are on the crystal's structure and ground state.", "r²SCAN+rVV10 puts Cu's and Ag's filled d levels too high, so such a compound's gap is typically 1 to 2 eV too narrow, and can close."], "caution": "The crystal's structure or ground state is in some doubt; see the notes after the results.", "values": {"sites": {"Sb": {"isomer_shift_mm_per_s": 2.19, "quadrupole_coupling_mm_per_s": -0.48, "Vzz_1e21_V_per_m2": 1.08, "asymmetry": 0.46, "Vzz_axis": "at 46° to its shortest bond (to Cl)"}}}, "structure": {"cell": {"a": 14.326, "b": 7.79, "c": 5.823, "beta": 92.83}, "sites": [["Ag", "2a", 0, 0, 0], ["Ag", "4f", 0.25, 0.25, 0.5], ["Sb", "2d", 0, 0.5, 0.5], ["I", "4i", 0.1841, 0, 0.1823], ["Cl", "4i", 0.3667, 0, 0.7418], ["Cl", "8j", 0.0722, 0.2765, 0.7381]], "relaxed_in": "r²SCAN+rVV10", "starting_structure": "a calculated one from the Alexandria database"}, "ground_state": {"method": "r²SCAN+rVV10", "program": "dft", "energy_above_hull_meV_per_atom": 53, "magnetic_order": "none"}, "notes_on_the_results": {"notes": ["By Löwdin's projections, Sb's valence shell holds 1.38 s and 2.15 p electrons, of which the p orbital along the axis of Vzz holds 0.71 electrons, and the two across it 0.72 each on average. These counts move charge from anions to cations, so they compare only between sites with like neighbours, and to about 0.03 electron. In our tests an imbalance of under 0.2 electron followed the gradient poorly. In a few test crystals an s electron was worth about −19 mm/s of shift, and a p electron +1.", "The remaining notes are on the crystal's structure and ground state.", "The crystal's relaxation moved far from the starting structure."]}, "run_times": {"this_property": ["r²SCAN+rVV10 single point with electric field gradients (12 atoms, 120 k-points): 14 s on 16 vCPUs (Intel Xeon).", "r²SCAN+rVV10 single point (12 atoms, 120 k-points): 20 s on 16 vCPUs (Intel Xeon).", "Together these used 9.1 vCPU-minutes."]}}